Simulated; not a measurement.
{"formula": "Fr2KZrOF5", "space_group": "I4mm", "property": "refractive index and optical absorption", "method": {"name": "r²SCAN by independent particles, moved to HSE06's gap, without excitons, local fields, phonons or spin–orbit coupling", "program": "dft", "known_error": "In our tests on 54 crystals with direct gaps over 1.2 eV, it missed the refractive index measured below the gap by 3% on average, while Abbe numbers were about a quarter too high, and absorption near the edge was often only half the measured."}, "notes": ["The onsets share the error of HSE06's gap. In our tests on 19 crystals other than halides to which it gave over 6 eV, HSE06 missed the measured gap, mostly an edge of absorption, by 0.65 eV on average, and was usually too narrow.", "The remaining notes are on the crystal's structure and ground state.", "Nearly all the compounds of Fr from which the hull is built are copies of like elements' compounds, so a missing competing phase is likelier than usual.", "The gap of a halide in r²SCAN is typically 25 to 35% too narrow, by our tests."], "structure": {"cell": {"a": 6.62, "c": 9.424}, "sites": [["Fr", "4b", 0, 0.5, 0], ["K", "2a", 0, 0, 0.2438], ["Zr", "2a", 0, 0, 0.7633], ["O", "2a", 0, 0, 0.9607], ["F", "2a", 0, 0, 0.5275], ["F", "8c", 0.2205, 0.2205, 0.7399]], "relaxed_in": "r²SCAN", "starting_structure": "a guess, made by putting other elements into another crystal's structure, with its cell estimated from like compounds, by learned potentials and a fit to DFT's volumes"}, "values": {"refractive_index_at_long_wavelengths": 1.6, "electronic_permittivity": 2.55, "refractive_index_at_589_nm": 1.61, "refractive_index_at_589_nm_by_polarisation": {"across c": 1.58, "along c": 1.66}, "birefringence_at_long_wavelengths": 0.072, "birefringence_at_589_nm": 0.078, "abbe_number": 63, "onset_of_direct_absorption_at_1_per_μm_eV": 6.44, "onset_above_band_gap_eV": 0.23, "onset_of_direct_absorption_at_10_per_μm_eV": 7.32, "direct_absorption_at_589_nm_per_μm": 0, "efficiency_of_an_ideal_solar_cell_0.5_μm_thick_by_direct_absorption_percent": 0.0}, "ground_state": {"method": "r²SCAN", "program": "dft", "energy_above_hull_meV_per_atom": 0, "magnetic_order": "none"}, "notes_on_the_results": {"notes": ["Every transition is moved up by 0.86 eV, which makes the least direct gap 6.23 eV, as in HSE06. The band gap in HSE06 is 6.21 eV, and without phonons nothing is absorbed between the two.", "The transition across r²SCAN's least direct gap, at Γ, is weak: its Kane energy 2|p|²/m is 0.79 eV, as a mean over polarisations (1.2 across c and 0.00 along c). That is summed over the 2 transitions within about 0.03 eV of the lowest. The first transition at that point whose mean Kane energy is 1 eV or more lies 1.07 eV higher.", "Some polarisation reaches 1 per μm at 6.39 eV, and at 7.23 eV all of them do, a spread of 0.84 eV. By axis, it is first reached at 6.39 eV across c and 7.23 eV along c.", "Up to 13 eV, the mean ε₂, smoothed by 0.1 eV, has peaks of 2.6 at 7.5 eV, 2.7 at 9.3 eV, 2.0 at 10.2 eV and 3.1 at 11.8 eV.", "Spin–orbit coupling, which is left out, narrows the band gap by 0.06 eV, but hardly changes the least direct one."]}, "run_times": {"this_property": ["HSE06 single point with band energies (10 atoms, 3×3×3 k-mesh, bands at 4 k-points): 27 s on 16 vCPUs (Intel Xeon).", "r²SCAN single point with independent-particle optics, 2 runs (10 atoms, 75 k-points): 32 s (1 k-point for the optics, 29 empty bands) and 3.1 min (45 empty bands, k·p interpolation between the k-points) on 4 vCPUs (Intel Xeon).", "Together these used 22 vCPU-minutes."]}}